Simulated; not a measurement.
{"formula": "La3Rh3Si2", "space_group": "Pnma", "property": "electric field gradients and quadrupole couplings", "method": {"name": "r²SCAN", "program": "dft", "known_error": "In our tests on 74 crystals, 83 quadrupole couplings of various elements lay typically 10% from the measured ones, and within 25% four times in five, though small ones can be far off."}, "notes": ["The gradients are for atoms at rest. Vzz is the tensor's principal value of largest size. A coupling is the size of eQVzz/h, for the isotope's tabulated quadrupole moment Q (Stone, IAEA, INDC(NDS)-0833, 2021). A site's number counts its element's sites in the structure's order."], "caution": "Some of these results are doubtful; see the notes after them.", "structure": {"cell": {"a": 7.846, "b": 14.988, "c": 5.921}, "sites": [["La", "4c", 0.1563, 0.25, 0.1231], ["La", "8d", 0.0236, 0.1077, 0.6504], ["Rh", "4c", 0.318, 0.25, 0.5424], ["Rh", "8d", 0.1539, 0.0379, 0.1044], ["Si", "8d", 0.1341, 0.5931, 0.8604]], "relaxed_in": "r²SCAN", "starting_structure": "a calculated one from the Materials Project"}, "values": {"sites": {"La1": {"Vzz_1e21_V_per_m2": -15.5, "asymmetry": 0.95, "Vzz_axis": "along b", "isotope": "139La", "quadrupole_coupling_size_MHz": 77.4, "highest_NQR_line_MHz": 15.0}, "La2": {"Vzz_1e21_V_per_m2": -10.8, "asymmetry": 0.94, "Vzz_axis": "at 47° to its shortest bond (to Rh)", "isotope": "139La", "quadrupole_coupling_size_MHz": 53.8, "highest_NQR_line_MHz": 10.4}, "Rh1": {"Vzz_1e21_V_per_m2": 16.9, "asymmetry": 0.99}, "Rh2": {"Vzz_1e21_V_per_m2": 11.1, "asymmetry": 0.77}, "Si": {"Vzz_1e21_V_per_m2": -1.98, "asymmetry": 0.75}}}, "ground_state": {"method": "r²SCAN", "program": "dft", "energy_above_hull_meV_per_atom": 3, "magnetic_order": "none"}, "notes_on_the_results": {"notes": ["At Rh1, Rh2 and Si, a coarser mesh of k-points may change the gradient by up to a quarter, or by 0.04 × 10²¹ V/m² where it is small.", "Where the asymmetry is near 1, Vzz's sign and axis say little."]}, "run_times": {"this_property": ["r²SCAN single point with electric field gradients, 2 runs (32 atoms): 29 s (80 k-points) and 38 s (168 k-points) on 16 vCPUs (AMD EPYC)."]}}